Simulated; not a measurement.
{"formula": "Ce3Au3Bi4", "space_group": "I-43d", "property": "magnetic ordering temperature, exchange couplings and magnons", "method": {"name": "r²SCAN linear response, with a classical Monte Carlo", "program": "The DFT code and UppASD 6.0.2", "known_error": "Our tests had too few crystals with such spins to give its error."}, "notes": ["The spins are turned slightly, with all the electrons free to relax, and the energy is mapped on E = −Σ J e·e over pairs of unit vectors, so a positive J favours parallel spins.", "The response is on a k-mesh of 64 points, with 212 empty bands and a smearing of 0.05 eV.", "The Curie–Weiss temperature is much rougher than an ordering temperature, and can have the wrong sign where couplings compete.", "With the same couplings, quantum spins S would have mean-field and Curie–Weiss temperatures (S + 1)/S times as large as these classical ones.", "The remaining notes are on the crystal's structure and ground state.", "r²SCAN leaves the 4f electron of trivalent Ce at the Fermi level, which can make an insulator a metal. A partly filled 4f shell has several states in r²SCAN, and a calculation can end in one that is up to 0.1 eV per atom above the lowest.", "The ground state leaves out spin–orbit coupling, which may narrow or close its gap.", "In our tests on intermetallic compounds and pnictides of trivalent Ce, HSE06 narrowed the gap in over a third, and widened it in most others. So the gap in r²SCAN+rVV10 can be too wide as well as too narrow.", "r²SCAN+rVV10 can choose the wrong magnetic order, or give one to a crystal that really has none."], "caution": "Some of these results are doubtful; see the notes after them.", "values": {"neel_temperature_K": null}, "structure": {"cell": {"a": 10.264}, "sites": [["Ce", "12a", 0.375, 0, 0.25], ["Au", "12b", 0.875, 0, 0.25], ["Bi", "16c", 0.0882, 0.0882, 0.0882]], "relaxed_in": "r²SCAN+rVV10", "starting_structure": "a calculated one from the Materials Project"}, "measured": ["The measured magnetic order is antiferromagnetic, down to 1.8 K, by magnetic susceptibility and heat capacity, on a single crystal (Ajeesh et al., arXiv:2309.02559, 2023).", "The measured Néel temperature is 3.2 K, by magnetic susceptibility and heat capacity, on a single crystal (Ajeesh et al., arXiv:2309.02559, 2023).", "The measured Weiss temperature is −6 ± 1 K, from the magnetic susceptibility, on a single crystal (Ajeesh et al., arXiv:2309.02559, 2023).", "A real order can be non-collinear, or repeat over a longer distance than any of the few arrangements that are calculated.", "A measured Weiss temperature is the intercept of a fit, and depends on the range that is fitted and on the crystal field as well as on the exchange."], "ground_state": {"method": "r²SCAN+rVV10", "program": "dft", "energy_above_hull_meV_per_atom": 0, "magnetic_order": "antiferromagnetic", "kind_of_order_is_decided_in_this_method": false}, "notes_on_the_results": {"notes": ["These values belong to the calculated collinear order, which may well not be the real one, and another order would have others. With no atom moved, an order that alternates from cell to cell lies 6.5 meV per Ce lower than the order that the search found.", "Because of the f moments of Ce, none of the figures below is given as a value.", "In this calculation it is an insulator. Its spins are Ce 1.01 μB, with what they induce around them. Spin–orbit coupling is left out, and the functional describes the f moments of Ce badly, so what follows may be far from the truth.", "The chief couplings in meV, each with the first atom's number of such neighbours and how their spins lie: Ce–Ce +0.10 (6 at 4.80 Å, 67% opposed), +0.05 (2 at 4.80 Å, parallel), −0.10 (2 at 5.74 Å, opposed), −0.06 (2 at 5.74 Å, opposed), −0.18 (4 at 7.03 Å, opposed), −0.10 (2 at 7.03 Å, parallel), −0.02 (2 at 7.03 Å, parallel), −0.02 to +0.02 (8 at 8.70 Å, half opposed), −0.03 (8 at 8.89 Å, parallel), +0.01 (16 at 10.10 Å, half opposed).", "All of one atom's couplings add up to: Ce +0.52 meV. In such a sum each counts as positive where it favours this order. The model fades them out between 7 and 14 Å, and each sum is of the faded ones, though the chief couplings are given whole. Pairs that the crystal's symmetry relates have different couplings in this order, which no Heisenberg model on a rigid lattice would give. The couplings are therefore averaged, and then add up to: Ce +0.11 meV. In the model, parallel spins lie 0.43 meV per spin above this order, with the structure held.", "Cooled in UppASD, the model ends in a spiral or canted state, 0.28 meV per spin below this order. That gain is 83.1% of the cooled state's energy. In that state the Ce–Ce pairs at 4.80 Å that are opposed in this order have a mean cosine of +0.08, and the Ce–Ce pairs at 7.03 Å that are parallel in this order have a mean cosine of −0.50. That is for the averaged couplings. With those that were calculated, a small turn lowers this order's energy markedly, so a canted state or another order may lie lower.", "In a classical Monte Carlo (UppASD) the cooled state orders at 1.4 K, against 2.7 K in mean field. That state isn't the collinear order that was calculated. Couplings from small turns may not hold so far from the calculated order, so they suggest only that turning some spins would lower it. The Curie–Weiss temperature is −2.9 K for these classical spins.", "In our tests this response put near neighbours' couplings up to about 4 meV too far in favour of the order that it started from. With couplings as weak as these, that can decide whether the order is stable, and raise its temperature and its magnons' energies and speeds.", "The remaining notes are on the crystal's structure and ground state.", "The magnetic order is undecided, since the lowest states are too close to rank with confidence.", "The gap depends on the order: in r²SCAN+rVV10 and on the same k-points, another state, with a net moment of 1.0 μB per formula unit, has a gap that is 0.05 eV narrower.", "The magnetic order is in doubt, since the runs that ranked the orders may have filled the orbitals differently."]}, "run_times": {"this_property": ["r²SCAN single point (20 atoms, 3×3×3 k-mesh, spin-polarised, light settings): 5.1 min on 4 vCPUs (AMD EPYC).", "r²SCAN single point with exchange couplings (20 atoms, 4×4×4 k-mesh, spin-polarised): 16 min on 32 vCPUs (AMD EPYC).", "UppASD, classical Heisenberg Monte Carlo temperature scan with the model's ground state (6 spins and 390 couplings per cell, supercells of some thousands of spins): 16 s on 16 vCPUs (AMD EPYC).", "Together these used 9.0 vCPU-hours."]}}